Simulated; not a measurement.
{"formula": "Sr2Au2BiSb", "space_group": "P-6m2", "property": "orbital make-up of the electronic states", "method": {"name": "r²SCAN+rVV10, with Löwdin's projections of the states", "program": "our DFT code", "known_error": "In our tests on 61 crystals, our DFT code and VASP agreed within 0.05 eV on a centre and 1 point on a share nine times in ten, but another choice of orbitals often changes a share by 10 to 60% of itself, and typically moves a centre by 0.1 eV, or by 0.3 for an early metal's d and 0.7 for a metal's p."}, "notes": ["Our DFT code projects the states on free atoms' orbitals, made orthogonal by Löwdin's method, and our own script averages over energy, so counts and shares are approximate.", "A shell's centre is the mean energy of the middle 80% of its filled states, over all its element's atoms, and its marks are the means around their 10% and 90% points. Its count includes its share of the bonds, so a formally empty shell has one too.", "Energies are from the Fermi level, and states are counted down to −12 eV, or −17 for Bi 6s, Bi 6p, Sb 5s and Sb 5p. A shell may have gaps between its marks, so its centre is a mean and needn't be a level. Weight in a distant band can pull a mark far out, and the centre too.", "Densities of states are of both spins, and are converged to about 5%, except beside narrow peaks and in dips. Those at the Fermi level are averaged over about 0.1 eV, so beside a steep edge they take in its tail.", "The rest of the states lies in shells that aren't named, such as most elements' outer s, or in no orbital, as between the atoms. Most metals' empty p shells aren't projected on, so their neighbours' counts and shares take in part of that weight.", "The empty d shell of Sr is projected on for the shares, and not for the counts.", "The d shell of Sr is wide enough to take in part of the neighbours' states, so its weight at the Fermi level can be too high.", "These states are calculated without spin–orbit coupling, which would split Au 5d, Bi 6p and Sb 5p."], "caution": "The crystal's structure or ground state is in some doubt; see the notes after the results.", "values": {"filled_shells": {"Au 5d": {"electrons_per_atom": 9.8, "centre_eV": -5.18, "lower_mark_eV": -6.1, "upper_mark_eV": -4.1}, "Bi 6s": {"electrons_per_atom": 1.8, "centre_eV": -11.67, "lower_mark_eV": -12.1, "upper_mark_eV": -7.0}, "Bi 6p": {"electrons_per_atom": 4.4, "centre_eV": -2.96, "lower_mark_eV": -6.1, "upper_mark_eV": -1.3}, "Sb 5s": {"electrons_per_atom": 1.7, "centre_eV": -10.05, "lower_mark_eV": -10.8, "upper_mark_eV": -5.2}, "Sb 5p": {"electrons_per_atom": 4.4, "centre_eV": -3.1, "lower_mark_eV": -6.2, "upper_mark_eV": -1.3}}, "states_at_the_fermi_level_per_eV_per_atom": 0.034, "mean_states_per_eV_per_atom_in_ranges_from_the_fermi_level": {"−1.5 to 0 eV": 0.28, "−0.3 to 0 eV": 0.039, "0 to 0.3 eV": 0.046, "0 to 1.5 eV": 0.46}, "shares_at_the_fermi_level_percent": {"Bi 6p": 28, "Sr 4d": 17, "Sb 5p": 14, "Au 5d": 11, "Sb 5s": 6, "Bi 6s": 1, "the rest": 24}, "states_at_the_fermi_level_per_eV_per_atom_of_its_element": {"Sr 4d": 0.017, "Au 5d": 0.011, "Bi 6s": 0.003, "Bi 6p": 0.056, "Sb 5s": 0.012, "Sb 5p": 0.028}}, "structure": {"cell": {"a": 4.769, "c": 8.685}, "sites": [["Sr", "2g", 0, 0, 0.2457], ["Au", "1c", "1/3", "2/3", 0], ["Au", "1f", "2/3", "1/3", 0.5], ["Bi", "1d", "1/3", "2/3", 0.5], ["Sb", "1e", "2/3", "1/3", 0]], "relaxed_in": "r²SCAN+rVV10", "starting_structure": "a calculated one from the Open Quantum Materials Database"}, "ground_state": {"method": "r²SCAN+rVV10", "program": "our DFT code", "energy_above_hull_meV_per_atom": 6, "magnetic_order": "none"}, "notes_on_the_results": {"notes": ["Within 1.5 eV of the Fermi level the density of states, per eV and atom and averaged over about 0.1 eV, is highest (1.22) at −1.40 eV. It stays above half of that from −1.63 to −1.23 eV, which reaches beyond those 1.5 eV. Within 1.5 eV of the Fermi level it is lowest (0.026) at +0.05 eV.", "The remaining notes are on the crystal's structure and ground state.", "The ground state's bands, in r²SCAN+rVV10, touch or overlap only slightly, and that functional can close a real gap."]}, "run_times": {"this_property": ["Our DFT code, r²SCAN+rVV10 single point with density of states, 2 runs (6 atoms, 196 k-points, 2,048-point k-mesh for the density of states): 54 to 65 s each on 4 vCPUs (AMD EPYC).", "Of these, the runs added for the analysis of the shells (methods run: r²SCAN+rVV10) used 3.6 vCPU-minutes.", "Of these, the runs added for the analysis of the Fermi level (methods run: r²SCAN+rVV10) used 4.3 vCPU-minutes.", "A calculation may also rest on runs that weren't added for it."]}}